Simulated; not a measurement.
{"formula": "Mn2RuRh9", "space_group": "P4/mmm", "property": "magnetic ground state among collinear orders", "method": {"name": "r²SCAN", "program": "dft", "known_error": "On metals of V to Ni other than oxides and halides in our tests, it told rightly whether a magnet has a net moment or is an antiferromagnet in 82 of 96, made strong magnets' net moments 14% too large on average, and gave moments to 13 of 22 that have no magnetic order. Its competing phases and elements may have used any of our builds. Put on one zero, their energies agreed within 0.13 meV per atom in nine of ten, but about one magnetic run in fifty ended in another state."}, "notes": ["The moments are spins alone, and a site's is that within a sphere whose radius is about 0.4 of its atom's shortest bond.", "A label such as Rh4 counts that element's sites, in the structure's order.", "Plain r²SCAN's moments in the antiferromagnetic metals that we tested were about right where the measured ones are large, but 1 to 2 μB too high where those are about 2 μB or less. Plain r²SCAN also gives moments, small or large, to many metals that have no magnetic order."], "caution": "Some of these results are doubtful; see the notes after them.", "structure": {"cell": {"a": 3.791, "c": 11.444}, "sites": [["Mn", "2g", 0, 0, 0.3349], ["Ru", "1a", 0, 0, 0], ["Rh", "1c", 0.5, 0.5, 0], ["Rh", "2e", 0, 0.5, 0.5], ["Rh", "2h", 0.5, 0.5, 0.3323], ["Rh", "4i", 0, 0.5, 0.1637]], "relaxed_in": "r²SCAN", "starting_structure": "a calculated one from the Alexandria database"}, "values": {"magnetic_order": "antiferromagnetic", "kind_of_order_is_decided_in_this_method": true, "net_moment_μB_per_formula_unit": 0.0, "site_moments_μB": {"Mn": [3.74, -3.74], "Rh4": [0.09, -0.09]}, "list_of_orders": [{"order": "the ground state's order (spins opposed in all of the Mn–Mn pairs at 3.75 Å, none at 3.79 Å and all at 7.70 Å)", "energy_meV_per_magnetic_atom": -43}, {"order": "spins opposed in all of the Mn–Mn pairs at 3.75 Å, none at 3.79 Å and none at 7.70 Å", "energy_meV_per_magnetic_atom": -28}, {"order": "spins opposed in none of the Mn–Mn pairs at 3.75 Å, half at 3.79 Å and all at 7.70 Å", "energy_meV_per_magnetic_atom": -15.6}, {"order": "spins opposed in none of the Mn–Mn pairs at 3.75 Å, all at 3.79 Å and all at 7.70 Å", "energy_meV_per_magnetic_atom": -13.6}, {"order": "parallel spins", "energy_meV_per_magnetic_atom": 0}]}, "ground_state": {"method": "r²SCAN", "program": "dft", "energy_above_hull_meV_per_atom": 14}, "notes_on_the_results": {"notes": ["By their coarse meshes of k-points, the list's energies can be several meV off.", "Spins are opposed in 1/5 of the Mn–Mn pairs at 3.79 Å and in half at 5.36 Å. The spins form alternating (001) layers, 3.8 to 7.7 Å apart.", "This is the lowest state found from 12 collinear starts. The list's distances and energies, per Mn, are from rougher runs with fewer k-points, on the structure relaxed from parallel spins. With the two compared states relaxed and with the full k-points, this state lies 50 meV per Mn below parallel spins. The list leaves out further states, from −9.4 up."]}}